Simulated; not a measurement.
{"material": "amorphous Al₀.₇Ca₀.₃O₁.₃₅ on 3C-SiC", "family": "amorphous insulators on silicon, germanium and other cubic channels", "design": {"channel": "3C-SiC", "host": "Al", "guest": "Ca", "share": 0.3, "nitrogen": 0}, "what": "one periodic stack of amorphous Al₀.₇Ca₀.₃O₁.₃₅ and 3C-SiC(001), with two interfaces", "formula": "Al28Ca12C60O74Si70", "method": "A stack is periodic, with two abrupt interfaces on 3C-SiC(001), and has no native oxide, interlayer, hydrogen or fixed charge. Both of the channel's faces end in Si. The insulator has just enough extra anions to take the electrons of the faces' cut bonds. The insulator was melted and quenched between the faces by the learned potential PET-MAD, with every mass set to 25 u, under restraints that keep the channel whole, its back bonds free of anions, the anions apart and the film unpolarised. Then r²SCAN relaxed it for up to about eight steps at one k-point, with the channel's inner planes held, and lined up the two sides by the potentials at their atoms. The insulator's edges are medians over 6 cells of the glass alone, which PET-MAD quenched and r²SCAN relaxed. They are from PBE0 with 1/ε∞ of exact exchange, in one snapshot of PET-MAD's zero-point and 300 K vibrations. The channel's edges are HSE06's at r²SCAN's lattice, with the valence edge raised as spin–orbit coupling raises r²SCAN's. The code is our DFT code, but for the channel's lattice and spin–orbit shift and the glass's ε∞, which are VASP's.", "check_against_measurements": {"summary": "This method failed its check, against internal photoemission from one group on 12 channels and photoemission from seven groups on silicon. Between channels, a change in the insulator's conduction edge over the channel's valence edge was 0.68 eV off (root mean square), where 0.5 was allowed and predicting no change gives 0.70. A change of insulator was 0.69 eV off for electrons, against 0.64, and 0.87 for holes, against 0.92. Without silica, both were about twice as far off as predicting no change. Against internal photoemission, the conduction edges of insulators other than silica lay 0.5 eV too low on silicon, on average, and 0.5 eV too high on germanium. Barriers for holes were 0.7 eV too high on average, and Al₂O₃'s and HfO₂'s on silicon 0.9 to 2.3 eV too high. Nine of the alloy channels weren't compared, SiGe among them. The channel's gap, which the barrier for electrons subtracts, is unchecked, as are the density, the permittivity and the bonds.", "properties": {}}, "caveats": ["The potential feels no long-range field, and it sets where the ions near the interface end up, and so the interface's dipole. Melting eight pairs again in r²SCAN moved their mean barriers by up to 0.7 eV, and the standard errors leave that out.", "A stack has a gap if r²SCAN gives it over 0.3 eV at its one k-point. The others are averaged in, and the mean is unsound if they are the majority.", "By our own rule, a cell is partly crystallised if its cations' strongest Bragg peak is over half a perfect crystal's. Glassy ones have 0.15 to 0.4 of it, and some lie between.", "The hybrid's gaps of these glasses can miss those of real films by about 2 eV either way. Silica's is 9.9 eV against a measured 8.9 (Afanas'ev and Stesmans, 2000)."], "this_stack": {"electron_barrier_ev": 3.399, "hole_barrier_ev": 1.245, "r2scan_gap_at_one_k_point_ev": 1.564}, "mean_of_all_stacks": {"electron_barrier_ev": 2.824, "hole_barrier_ev": 1.827, "percent_with_a_gap": 100.0}, "partly_crystallised": false, "strongest_bragg_peak_of_the_cations": 0.386, "mean_atom_of_the_channel_faces": {"bonds_to_insulator_anions": 2.0, "bonds_to_insulator_cations": 0.0, "bonds_along_the_face": 0.0, "share_with_under_four_bonds": 0.0}, "largest_force_left_ev_angstrom": 0.032, "quench_ps": 13.8, "structure_from_learned_potential": {"lattice_angstrom": [[8.708, 4.354, 0.0], [-4.354, 8.708, 0.0], [0.0, 0.0, 31.94]], "sites_fractional": [["Si", 0.01, 0.0044, 0.4049], ["Si", 0.2896, 0.0935, 0.4059], ["Si", 0.2184, 0.4038, 0.4051], ["Si", 0.5035, 0.5001, 0.4069], ["Si", 0.3756, 0.782, 0.409], ["Si", 0.7234, 0.9194, 0.4118], ["Si", 0.5685, 0.2028, 0.4134], ["Si", 0.9286, 0.3221, 0.4149], ["Si", 0.7944, 0.6024, 0.4068], ["Si", 0.0808, 0.6942, 0.4051], ["C", 0.2526, 0.2483, 0.3731], ["C", 0.3468, 0.9401, 0.3757], ["C", 0.4467, 0.6486, 0.3742], ["C", 0.5475, 0.3484, 0.3746], ["C", 0.6512, 0.0589, 0.3786], ["C", 0.7463, 0.7589, 0.3768], ["C", 0.8528, 0.4505, 0.3762], ["C", 0.9516, 0.1611, 0.3774], ["C", 0.0483, 0.8496, 0.3728], ["C", 0.1495, 0.5498, 0.3732], ["Si", 0.0998, 0.2028, 0.3403], ["Si", 0.1994, 0.8973, 0.3395], ["Si", 0.2991, 0.6, 0.3393], ["Si", 0.4016, 0.2994, 0.3395], ["Si", 0.5018, 0.9984, 0.3423], ["Si", 0.5983, 0.7036, 0.3412], ["Si", 0.7009, 0.3969, 0.3416], ["Si", 0.7997, 0.1066, 0.3424], ["Si", 0.8965, 0.8012, 0.34], ["Si", 0.999, 0.4986, 0.3399], ["C", 0.15, 0.05, 0.3067], ["C", 0.45, 0.15, 0.3067], ["C", 0.35, 0.45, 0.3067], ["C", 0.65, 0.55, 0.3067], ["C", 0.55, 0.85, 0.3067], ["C", 0.85, 0.95, 0.3067], ["C", 0.75, 0.25, 0.3067], ["C", 0.05, 0.35, 0.3067], ["C", 0.95, 0.65, 0.3067], ["C", 0.25, 0.75, 0.3067], ["Si", 0.0, 0.0, 0.2726], ["Si", 0.3, 0.1, 0.2726], ["Si", 0.2, 0.4, 0.2726], ["Si", 0.5, 0.5, 0.2726], ["Si", 0.4, 0.8, 0.2726], ["Si", 0.7, 0.9, 0.2726], ["Si", 0.6, 0.2, 0.2726], ["Si", 0.9, 0.3, 0.2726], ["Si", 0.8, 0.6, 0.2726], ["Si", 0.1, 0.7, 0.2726], ["C", 0.25, 0.25, 0.2386], ["C", 0.35, 0.95, 0.2386], ["C", 0.45, 0.65, 0.2386], ["C", 0.55, 0.35, 0.2386], ["C", 0.65, 0.05, 0.2386], ["C", 0.75, 0.75, 0.2386], ["C", 0.85, 0.45, 0.2386], ["C", 0.95, 0.15, 0.2386], ["C", 0.05, 0.85, 0.2386], ["C", 0.15, 0.55, 0.2386], ["Si", 0.1, 0.2, 0.2045], ["Si", 0.2, 0.9, 0.2045], ["Si", 0.3, 0.6, 0.2045], ["Si", 0.4, 0.3, 0.2045], ["Si", 0.5, 1.0, 0.2045], ["Si", 0.6, 0.7, 0.2045], ["Si", 0.7, 0.4, 0.2045], ["Si", 0.8, 0.1, 0.2045], ["Si", 0.9, 0.8, 0.2045], ["Si", 1.0, 0.5, 0.2045], ["C", 0.15, 0.05, 0.1704], ["C", 0.45, 0.15, 0.1704], ["C", 0.35, 0.45, 0.1704], ["C", 0.65, 0.55, 0.1704], ["C", 0.55, 0.85, 0.1704], ["C", 0.85, 0.95, 0.1704], ["C", 0.75, 0.25, 0.1704], ["C", 0.05, 0.35, 0.1704], ["C", 0.95, 0.65, 0.1704], ["C", 0.25, 0.75, 0.1704], ["Si", 0.0, 0.0, 0.1363], ["Si", 0.3, 0.1, 0.1363], ["Si", 0.2, 0.4, 0.1363], ["Si", 0.5, 0.5, 0.1363], ["Si", 0.4, 0.8, 0.1363], ["Si", 0.7, 0.9, 0.1363], ["Si", 0.6, 0.2, 0.1363], ["Si", 0.9, 0.3, 0.1363], ["Si", 0.8, 0.6, 0.1363], ["Si", 0.1, 0.7, 0.1363], ["C", 0.25, 0.25, 0.1022], ["C", 0.35, 0.95, 0.1022], ["C", 0.45, 0.65, 0.1022], ["C", 0.55, 0.35, 0.1022], ["C", 0.65, 0.05, 0.1022], ["C", 0.75, 0.75, 0.1022], ["C", 0.85, 0.45, 0.1022], ["C", 0.95, 0.15, 0.1022], ["C", 0.05, 0.85, 0.1022], ["C", 0.15, 0.55, 0.1022], ["Si", 0.1022, 0.2013, 0.0679], ["Si", 0.2007, 0.8944, 0.0689], ["Si", 0.2962, 0.5957, 0.0661], ["Si", 0.3998, 0.2995, 0.0679], ["Si", 0.5001, 0.0002, 0.0694], ["Si", 0.5993, 0.7025, 0.0686], ["Si", 0.7023, 0.4049, 0.0673], ["Si", 0.7995, 0.1041, 0.0699], ["Si", 0.8977, 0.8001, 0.0682], ["Si", 0.9992, 0.5009, 0.0641], ["C", 0.1554, 0.0462, 0.0372], ["C", 0.453, 0.149, 0.0346], ["C", 0.3494, 0.4423, 0.0301], ["C", 0.6496, 0.5571, 0.0324], ["C", 0.5478, 0.8534, 0.0348], ["C", 0.8481, 0.9562, 0.0373], ["C", 0.7534, 0.2528, 0.0341], ["C", 0.055, 0.3478, 0.0285], ["C", 0.9408, 0.6547, 0.0295], ["C", 0.2438, 0.7447, 0.0314], ["Si", 0.0026, 0.0008, 0.0062], ["Si", 0.3058, 0.0804, 0.0029], ["Si", 0.2146, 0.3658, 0.9911], ["Si", 0.4994, 0.5076, 0.0004], ["Si", 0.4001, 0.7959, 0.0011], ["Si", 0.6964, 0.9218, 0.0036], ["Si", 0.6024, 0.2024, 0.0026], ["Si", 0.9072, 0.2744, 0.9973], ["Si", 0.7784, 0.638, 0.9936], ["Si", 0.0826, 0.7224, 0.9947], ["O", 0.9915, 0.5323, 0.5339], ["O", 0.7424, 0.4816, 0.6521], ["Al", 0.1615, 0.9977, 0.5219], ["O", 0.9208, 0.6066, 0.7079], ["Ca", 0.5581, 0.4448, 0.8152], ["O", 0.9867, 0.0466, 0.5308], ["O", 0.2331, 0.6325, 0.8731], ["Al", 0.453, 0.8963, 0.7828], ["O", 0.6503, 0.9242, 0.4563], ["O", 0.7519, 0.8658, 0.6553], ["Ca", 0.7156, 0.7142, 0.7154], ["O", 0.232, 0.4118, 0.5784], ["O", 0.5443, 0.6721, 0.8543], ["O", 0.3636, 0.642, 0.5251], ["Al", 0.5582, 0.635, 0.5468], ["O", 0.2976, 0.9565, 0.655], ["O", 0.973, 0.2642, 0.5865], ["O", 0.1055, 0.8057, 0.5093], ["O", 0.528, 0.1344, 0.7021], ["Al", 0.2017, 0.058, 0.6223], ["Al", 0.6793, 0.7319, 0.823], ["O", 0.0712, 0.6481, 0.9509], ["O", 0.8625, 0.3332, 0.4611], ["O", 0.7009, 0.3902, 0.8812], ["Al", 0.5725, 0.5515, 0.6413], ["O", 0.2185, 0.7357, 0.4333], ["Al", 0.1007, 0.3527, 0.6141], ["O", 1.0, 0.5011, 0.875], ["O", 0.2309, 0.1744, 0.509], ["Al", 0.7092, 0.3646, 0.4928], ["O", 0.3542, 0.9405, 0.9766], ["Ca", 0.026, 0.7441, 0.6417], ["O", 0.8964, 0.7809, 0.5736], ["O", 0.7681, 0.5694, 0.8171], ["Al", 0.009, 0.7278, 0.7394], ["O", 0.0224, 0.0163, 0.6256], ["Al", 0.7097, 0.4035, 0.9349], ["O", 0.88, 0.9539, 0.4331], ["O", 0.454, 0.5286, 0.5924], ["Al", 0.3831, 0.3423, 0.6098], ["O", 0.7494, 0.0219, 0.5809], ["O", 0.0874, 0.6698, 0.7835], ["O", 0.7464, 0.7945, 0.9758], ["Al", 0.7451, 0.831, 0.6013], ["O", 0.4768, 0.0736, 0.7887], ["Al", 0.0368, 0.6949, 0.5496], ["O", 0.1278, 0.2915, 0.7797], ["Ca", 0.5133, 0.9193, 0.674], ["O", 0.7631, 0.0925, 0.762], ["Ca", 0.8285, 0.8886, 0.5077], ["Ca", 0.2173, 0.0912, 0.7956], ["Al", 0.5134, 0.9062, 0.4932], ["O", 0.5661, 0.3546, 0.9722], ["O", 0.3722, 0.8765, 0.7336], ["O", 0.3282, 0.8492, 0.8206], ["Ca", 0.3355, 0.6246, 0.7314], ["O", 0.8869, 0.8611, 0.7428], ["O", 0.2127, 0.4329, 0.9456], ["Al", 0.3713, 0.6842, 0.8404], ["O", 0.1488, 0.0459, 0.4314], ["O", 0.2557, 0.0207, 0.5713], ["Al", 0.8598, 0.9642, 0.7898], ["O", 0.2336, 0.2367, 0.6317], ["O", 0.4497, 0.6513, 0.9759], ["O", 0.6499, 0.6731, 0.5976], ["O", 0.7467, 0.2682, 0.5383], ["O", 0.3274, 0.9286, 0.4998], ["Al", 0.8317, 0.4916, 0.861], ["Al", 0.2783, 0.7574, 0.4906], ["O", 0.4731, 0.2215, 0.5778], ["Ca", 0.9034, 0.0616, 0.6995], ["O", 0.9616, 0.1292, 0.9778], ["O", 0.515, 0.6649, 0.6808], ["O", 0.558, 0.3355, 0.7519], ["O", 0.9399, 0.651, 0.4316], ["O", 0.5333, 0.0676, 0.5202], ["Al", 0.9306, 0.088, 0.5823], ["O", 0.8584, 0.3381, 0.9543], ["Al", 0.4577, 0.3069, 0.7044], ["O", 0.3651, 0.5559, 0.7997], ["Al", 0.1358, 0.2754, 0.7255], ["O", 0.6564, 0.5121, 0.5199], ["O", 0.4458, 0.7716, 0.4544], ["Al", 0.9045, 0.4595, 0.6768], ["O", 0.0249, 0.9961, 0.809], ["Ca", 0.1483, 0.4803, 0.8139], ["O", 0.5946, 0.7839, 0.7758], ["O", 0.2878, 0.3674, 0.7125], ["Al", 0.2911, 0.581, 0.5724], ["Al", 0.5949, 0.1534, 0.7548], ["O", 0.606, 0.8027, 0.5289], ["O", 0.4839, 0.384, 0.6543], ["Al", 0.2312, 0.9368, 0.7055], ["Ca", 0.8199, 0.47, 0.5797], ["O", 0.8066, 0.853, 0.8307], ["O", 0.1456, 0.0868, 0.7207], ["O", 0.3572, 0.4549, 0.4311], ["O", 0.0485, 0.8764, 0.9767], ["Ca", 0.061, 0.8012, 0.8409], ["O", 0.426, 0.1318, 0.4315], ["O", 0.132, 0.7863, 0.7025], ["O", 0.1684, 0.6979, 0.5876], ["O", 0.6497, 0.5512, 0.4304], ["Al", 0.3704, 0.1244, 0.5398], ["Al", 0.1343, 0.5481, 0.9112], ["O", 0.2623, 0.2108, 0.9749], ["O", 0.9804, 0.3048, 0.6952], ["O", 0.6494, 0.0626, 0.9767], ["O", 0.7463, 0.5689, 0.949], ["Ca", 0.0498, 0.3174, 0.5143], ["Al", 0.6347, 0.1486, 0.5582], ["O", 0.0135, 0.4967, 0.6331], ["O", 0.0872, 0.3593, 0.4334], ["O", 0.6149, 0.2746, 0.4554]]}, "structure_after_r2scan": {"lattice_angstrom": [[8.708, 4.354, 0.0], [-4.354, 8.708, 0.0], [0.0, 0.0, 31.94]], "sites_fractional": [["Si", 0.0112, 0.0034, 0.4052], ["Si", 0.2911, 0.0931, 0.4063], ["Si", 0.2186, 0.4033, 0.4053], ["Si", 0.5042, 0.5, 0.4074], ["Si", 0.3767, 0.7795, 0.4095], ["Si", 0.7253, 0.9166, 0.4119], ["Si", 0.5703, 0.2017, 0.414], ["Si", 0.9303, 0.3172, 0.4152], ["Si", 0.7956, 0.6014, 0.407], ["Si", 0.0821, 0.6936, 0.4056], ["C", 0.2533, 0.248, 0.3732], ["C", 0.3476, 0.9392, 0.3762], ["C", 0.4474, 0.6479, 0.3741], ["C", 0.5483, 0.3476, 0.3751], ["C", 0.6521, 0.0575, 0.379], ["C", 0.7482, 0.7575, 0.3765], ["C", 0.8539, 0.4486, 0.3768], ["C", 0.9531, 0.1595, 0.3773], ["C", 0.0494, 0.8487, 0.3731], ["C", 0.1499, 0.5495, 0.3734], ["Si", 0.1005, 0.2028, 0.3406], ["Si", 0.2002, 0.8968, 0.3398], ["Si", 0.2995, 0.6, 0.3395], ["Si", 0.4023, 0.2992, 0.3399], ["Si", 0.5022, 0.9982, 0.3427], ["Si", 0.5989, 0.7031, 0.3413], ["Si", 0.7012, 0.3966, 0.342], ["Si", 0.8002, 0.1058, 0.3426], ["Si", 0.8975, 0.801, 0.3401], ["Si", 0.9995, 0.4982, 0.3403], ["C", 0.15, 0.05, 0.3067], ["C", 0.45, 0.15, 0.3067], ["C", 0.35, 0.45, 0.3067], ["C", 0.65, 0.55, 0.3067], ["C", 0.55, 0.85, 0.3067], ["C", 0.85, 0.95, 0.3067], ["C", 0.75, 0.25, 0.3067], ["C", 0.05, 0.35, 0.3067], ["C", 0.95, 0.65, 0.3067], ["C", 0.25, 0.75, 0.3067], ["Si", 0.0, 0.0, 0.2726], ["Si", 0.3, 0.1, 0.2726], ["Si", 0.2, 0.4, 0.2726], ["Si", 0.5, 0.5, 0.2726], ["Si", 0.4, 0.8, 0.2726], ["Si", 0.7, 0.9, 0.2726], ["Si", 0.6, 0.2, 0.2726], ["Si", 0.9, 0.3, 0.2726], ["Si", 0.8, 0.6, 0.2726], ["Si", 0.1, 0.7, 0.2726], ["C", 0.25, 0.25, 0.2386], ["C", 0.35, 0.95, 0.2386], ["C", 0.45, 0.65, 0.2386], ["C", 0.55, 0.35, 0.2386], ["C", 0.65, 0.05, 0.2386], ["C", 0.75, 0.75, 0.2386], ["C", 0.85, 0.45, 0.2386], ["C", 0.95, 0.15, 0.2386], ["C", 0.05, 0.85, 0.2386], ["C", 0.15, 0.55, 0.2386], ["Si", 0.1, 0.2, 0.2045], ["Si", 0.2, 0.9, 0.2045], ["Si", 0.3, 0.6, 0.2045], ["Si", 0.4, 0.3, 0.2045], ["Si", 0.5, 1.0, 0.2045], ["Si", 0.6, 0.7, 0.2045], ["Si", 0.7, 0.4, 0.2045], ["Si", 0.8, 0.1, 0.2045], ["Si", 0.9, 0.8, 0.2045], ["Si", 1.0, 0.5, 0.2045], ["C", 0.15, 0.05, 0.1704], ["C", 0.45, 0.15, 0.1704], ["C", 0.35, 0.45, 0.1704], ["C", 0.65, 0.55, 0.1704], ["C", 0.55, 0.85, 0.1704], ["C", 0.85, 0.95, 0.1704], ["C", 0.75, 0.25, 0.1704], ["C", 0.05, 0.35, 0.1704], ["C", 0.95, 0.65, 0.1704], ["C", 0.25, 0.75, 0.1704], ["Si", 0.0, 0.0, 0.1363], ["Si", 0.3, 0.1, 0.1363], ["Si", 0.2, 0.4, 0.1363], ["Si", 0.5, 0.5, 0.1363], ["Si", 0.4, 0.8, 0.1363], ["Si", 0.7, 0.9, 0.1363], ["Si", 0.6, 0.2, 0.1363], ["Si", 0.9, 0.3, 0.1363], ["Si", 0.8, 0.6, 0.1363], ["Si", 0.1, 0.7, 0.1363], ["C", 0.25, 0.25, 0.1022], ["C", 0.35, 0.95, 0.1022], ["C", 0.45, 0.65, 0.1022], ["C", 0.55, 0.35, 0.1022], ["C", 0.65, 0.05, 0.1022], ["C", 0.75, 0.75, 0.1022], ["C", 0.85, 0.45, 0.1022], ["C", 0.95, 0.15, 0.1022], ["C", 0.05, 0.85, 0.1022], ["C", 0.15, 0.55, 0.1022], ["Si", 0.1024, 0.2005, 0.068], ["Si", 0.2002, 0.894, 0.0688], ["Si", 0.2967, 0.5955, 0.066], ["Si", 0.4001, 0.299, 0.068], ["Si", 0.5004, 0.9997, 0.0693], ["Si", 0.5994, 0.7019, 0.0685], ["Si", 0.7022, 0.4044, 0.0674], ["Si", 0.7996, 0.1038, 0.0699], ["Si", 0.8976, 0.7993, 0.0679], ["Si", 0.9995, 0.5005, 0.0643], ["C", 0.1546, 0.0457, 0.0376], ["C", 0.4529, 0.1483, 0.0351], ["C", 0.3503, 0.4416, 0.0307], ["C", 0.6494, 0.5558, 0.0332], ["C", 0.5479, 0.8526, 0.0352], ["C", 0.8479, 0.9559, 0.0377], ["C", 0.7533, 0.2524, 0.0346], ["C", 0.056, 0.347, 0.0298], ["C", 0.9409, 0.6526, 0.0295], ["C", 0.2433, 0.7442, 0.0317], ["Si", 0.0016, 0.0012, 0.0064], ["Si", 0.3056, 0.0796, 0.0036], ["Si", 0.2151, 0.3648, 0.9928], ["Si", 0.5001, 0.5068, 0.0007], ["Si", 0.3997, 0.7955, 0.0017], ["Si", 0.6967, 0.9205, 0.004], ["Si", 0.6024, 0.201, 0.0032], ["Si", 0.9083, 0.2763, 0.9987], ["Si", 0.7769, 0.6355, 0.9939], ["Si", 0.0827, 0.7206, 0.9949], ["O", 0.007, 0.5075, 0.5354], ["O", 0.7537, 0.4557, 0.651], ["Al", 0.1697, 0.9736, 0.5243], ["O", 0.9282, 0.5769, 0.7091], ["Ca", 0.5653, 0.4189, 0.815], ["O", 0.9943, 0.0191, 0.5323], ["O", 0.2408, 0.6148, 0.8743], ["Al", 0.462, 0.8729, 0.7837], ["O", 0.654, 0.9112, 0.4562], ["O", 0.765, 0.8473, 0.6592], ["Ca", 0.7259, 0.6889, 0.7172], ["O", 0.2489, 0.3862, 0.5809], ["O", 0.5528, 0.6479, 0.8556], ["O", 0.3766, 0.6202, 0.5253], ["Al", 0.5743, 0.6161, 0.5486], ["O", 0.3014, 0.9233, 0.6566], ["O", 0.9862, 0.2398, 0.587], ["O", 0.1174, 0.7824, 0.5117], ["O", 0.534, 0.1074, 0.7028], ["Al", 0.2101, 0.0306, 0.6244], ["Al", 0.6862, 0.7066, 0.8235], ["O", 0.0748, 0.6478, 0.9507], ["O", 0.8671, 0.3144, 0.4619], ["O", 0.7098, 0.375, 0.8822], ["Al", 0.5835, 0.5284, 0.6419], ["O", 0.2197, 0.7338, 0.434], ["Al", 0.1148, 0.3255, 0.615], ["O", 0.0029, 0.489, 0.8763], ["O", 0.2379, 0.1508, 0.512], ["Al", 0.7182, 0.3439, 0.495], ["O", 0.3539, 0.94, 0.9776], ["Ca", 0.0477, 0.7101, 0.6438], ["O", 0.9114, 0.7534, 0.5772], ["O", 0.7725, 0.5432, 0.8153], ["Al", 0.0177, 0.6949, 0.7412], ["O", 0.0306, 0.9924, 0.6271], ["Al", 0.713, 0.4017, 0.9354], ["O", 0.8814, 0.9533, 0.4333], ["O", 0.4729, 0.5042, 0.5922], ["Al", 0.3952, 0.3138, 0.6115], ["O", 0.761, 0.998, 0.5835], ["O", 0.0908, 0.6377, 0.7861], ["O", 0.7477, 0.793, 0.9768], ["Al", 0.7634, 0.8111, 0.6055], ["O", 0.4858, 0.0497, 0.7898], ["Al", 0.0515, 0.6696, 0.5518], ["O", 0.1358, 0.2629, 0.7814], ["Ca", 0.5203, 0.8906, 0.6748], ["O", 0.7704, 0.0622, 0.7626], ["Ca", 0.8379, 0.8604, 0.5078], ["Ca", 0.2249, 0.0629, 0.7973], ["Al", 0.5234, 0.8849, 0.4939], ["O", 0.5672, 0.3518, 0.973], ["O", 0.3825, 0.8506, 0.7346], ["O", 0.3376, 0.825, 0.8212], ["Ca", 0.3472, 0.5985, 0.7325], ["O", 0.8992, 0.831, 0.7444], ["O", 0.2147, 0.4322, 0.9476], ["Al", 0.38, 0.661, 0.8413], ["O", 0.15, 0.0458, 0.4317], ["O", 0.2647, 0.9941, 0.5734], ["Al", 0.8693, 0.9361, 0.7906], ["O", 0.2451, 0.2082, 0.6334], ["O", 0.4492, 0.651, 0.9771], ["O", 0.6569, 0.6632, 0.5998], ["O", 0.7567, 0.2424, 0.5392], ["O", 0.3377, 0.9092, 0.5024], ["Al", 0.8388, 0.4712, 0.8594], ["Al", 0.2895, 0.738, 0.4917], ["O", 0.4847, 0.1915, 0.5803], ["Ca", 0.9072, 0.0297, 0.6995], ["O", 0.959, 0.1306, 0.9787], ["O", 0.5266, 0.6385, 0.6825], ["O", 0.5669, 0.309, 0.7523], ["O", 0.9405, 0.6511, 0.4322], ["O", 0.5441, 0.0439, 0.5217], ["Al", 0.9412, 0.0642, 0.5837], ["O", 0.8648, 0.3507, 0.9571], ["Al", 0.4641, 0.2797, 0.7053], ["O", 0.3731, 0.5303, 0.8015], ["Al", 0.1423, 0.2453, 0.7271], ["O", 0.6747, 0.492, 0.5228], ["O", 0.449, 0.7584, 0.4544], ["Al", 0.9135, 0.4302, 0.6777], ["O", 0.0327, 0.9698, 0.8105], ["Ca", 0.1592, 0.4508, 0.8158], ["O", 0.6017, 0.7588, 0.7767], ["O", 0.2945, 0.3379, 0.7144], ["Al", 0.3083, 0.5536, 0.5724], ["Al", 0.6035, 0.1268, 0.7552], ["O", 0.62, 0.7777, 0.5269], ["O", 0.4918, 0.3616, 0.6559], ["Al", 0.2384, 0.9065, 0.7075], ["Ca", 0.8347, 0.4454, 0.5807], ["O", 0.8155, 0.8247, 0.8316], ["O", 0.1522, 0.0564, 0.7224], ["O", 0.3574, 0.4545, 0.4313], ["O", 0.0472, 0.8751, 0.978], ["Ca", 0.0665, 0.775, 0.8414], ["O", 0.4268, 0.1321, 0.4319], ["O", 0.1462, 0.7507, 0.7058], ["O", 0.1853, 0.6685, 0.589], ["O", 0.651, 0.5513, 0.4303], ["Al", 0.3798, 0.0967, 0.5414], ["Al", 0.1357, 0.5409, 0.9121], ["O", 0.262, 0.2103, 0.9762], ["O", 0.9865, 0.2754, 0.6971], ["O", 0.6493, 0.0612, 0.9778], ["O", 0.734, 0.5689, 0.9498], ["Ca", 0.0564, 0.2911, 0.5145], ["Al", 0.6458, 0.1229, 0.5597], ["O", 0.0283, 0.4678, 0.6353], ["O", 0.088, 0.3585, 0.4338], ["O", 0.6168, 0.2706, 0.4565]]}, "definitions": "The barrier for holes is the channel's valence edge less the insulator's, and that for electrons is the insulator's conduction edge less the channel's. By our own rule, the glass's valence edge passes over one filled level for every 20 anions, which in oxides usually puts it 0.2 to 0.7 eV under the highest, and with nitrogen can put it further. Its conduction edge passes over up to as many empty levels that are spread over fewer than ten atoms.", "run_times": ["r²SCAN and HSE06 on the channel's crystal in our DFT code (8 atoms): 9 s on 16 vCPUs (AMD EPYC).", "melt, quench and vibrations of the glass with PET-MAD, 6 runs (120 atoms): 1,281 to 2,503 s each on 4 vCPUs (AMD EPYC, Intel Xeon).", "r²SCAN relaxation of the glass in our DFT code, 6 runs (120 atoms): 113 to 518 s each on 16 vCPUs (AMD EPYC, Intel Xeon).", "levels of the glass in our DFT code, once with HSE06 and twice with dielectric-dependent PBE0, 6 runs (120 atoms): 210 to 281 s each on 16 vCPUs (AMD EPYC).", "melt and quench of the insulator on the channel with PET-MAD, 10 runs (244 atoms): 1,217 to 2,114 s each on 16 vCPUs (AMD EPYC).", "r²SCAN relaxation of the stack in our DFT code, 10 runs (244 atoms): 68 to 233 s each on 16 vCPUs (AMD EPYC, Intel Xeon)."]}